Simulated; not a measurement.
{"formula": "TaZnAl", "space_group": "Amm2", "property": "relaxed structure and formation energy", "method": {"name": "r²SCAN", "program": "dft", "known_error": "On alloys and other crystals with few anions or none in our tests, it missed measured formation enthalpies by 0.05 eV per atom and volumes by 1.5% on average. Its competing phases and elements may have used one too. Put on one zero, their energies agreed within 0.13 meV per atom in nine of ten, but about one magnetic run in fifty ended in another state."}, "notes": ["A learned potential took the relaxation's first steps, and DFT finished it. No distortion of lower symmetry was looked for, except any that an order of spins or orbitals brings, so the crystal may be unstable against one.", "The values with spin–orbit coupling rest on a further run, with no atom moved. All the others leave it out.", "The hull is built from a list of measured and predicted phases of these elements, in the same method. Most of those were relaxed by a learned potential and then loosely by DFT, which in a few left the potential's cell as it was.", "In our tests the cohesive energies of 22 transition metals missed by 0.4 eV per atom on average, and a compound carries its elements' errors in proportion.", "The states at the Fermi level are averaged over about 0.1 eV.", "A label such as Ta1 counts that element's sites, in the structure's order.", "The formation energy is relative to bcc Ta, hcp Zn and fcc Al.", "The relaxed crystal is itself among the listed phases, one from the Materials Project."], "values": {"formation_energy_eV_per_atom": -0.323, "energy_above_hull_meV_per_atom": 16, "cohesive_energy_eV_per_atom": 4.66, "band_gap_eV": 0.0, "states_at_fermi_level_per_eV_per_atom": 0.18, "unenhanced_sommerfeld_coefficient_mJ_per_K2_per_mol_of_atoms": 0.43, "density_g_per_cm3": 10.12, "volume_Å3_per_atom": 14.95, "magnetic_order": "none", "formation_energy_with_spin_orbit_eV_per_atom": -0.326, "band_gap_with_spin_orbit_eV": 0.0, "states_at_fermi_level_with_spin_orbit_per_eV_per_atom": 0.18, "dimensions_of_bonding": 3, "is_polar": true, "nearest_neighbours_Å": {"Zn–Zn": 2.4, "Zn–Al": 2.43, "Ta–Al": 2.9}, "neighbours": {"Ta1": "5 Al (1 at 2.90, 2 at 2.91 and 2 at 2.93 Å), 7 Zn at 2.94 to 2.97 Å and 4 Ta (1 at 3.01, 2 at 3.10 and 1 at 3.15 Å)", "Ta2": "7 Al (2 at 2.91, 4 at 2.94 and 1 at 2.97 Å), 5 Zn (4 at 2.95 and 1 at 2.96 Å) and 4 Ta (1 at 3.01, 1 at 3.06 and 2 at 3.10 Å)", "Zn1 and Zn3": "4 Zn at 2.40 to 2.62 Å, 2 Al at 2.50 to 2.51 Å and 6 Ta at 2.94 to 2.97 Å [icosahedron]", "Zn2": "6 Al (2 at 2.43 and 4 at 2.55 Å) and 6 Ta at 2.95 Å [icosahedron]", "Al1": "4 Zn (1 at 2.50, 2 at 2.51 and 1 at 2.55 Å), 2 Al at 2.62 Å and 6 Ta at 2.90 to 2.97 Å [icosahedron]", "Al2": "2 Zn at 2.43 and 2.55 Å, 4 Al (1 at 2.45, 1 at 2.59 and 2 at 2.62 Å) and 6 Ta (4 at 2.91 and 2 at 2.94 Å) [icosahedron]"}, "lowest_mixture_of_other_formulas": [{"formula": "Ta2Zn3Al", "space_group": "P6_3/mmc", "share_of_atoms": 0.667, "formation_energy_eV_per_atom": -0.256, "structure_is_by_analogy": true}, {"formula": "TaAl3", "space_group": "I4/mmm", "share_of_atoms": 0.267, "formation_energy_eV_per_atom": -0.369, "structure_is_from": "the Materials Project"}, {"formula": "Ta2Al", "space_group": "P4_2/mnm", "share_of_atoms": 0.067, "formation_energy_eV_per_atom": -0.302, "structure_is_from": "the Materials Project"}], "energy_above_that_mixture_meV_per_atom": -34}, "structure": {"cell": {"a": 8.276, "b": 5.037, "c": 8.605}, "sites": [["Ta", "4c", 0.1906, 0, 0], ["Ta", "4c", 0.3149, 0, 0.3284], ["Zn", "2a", 0, 0, 0.4919], ["Zn", "2b", 0.5, 0, 0.8295], ["Zn", "4d", 0, 0.2402, 0.2515], ["Al", "4c", 0.2424, 0, 0.6661], ["Al", "4e", 0.5, 0.2433, 0.0737]], "relaxed_in": "r²SCAN", "before_relaxation": {"source": "a calculated one from the Materials Project", "space_group": "Amm2", "cell": {"a": 8.269, "b": 5.04, "c": 8.61}, "sites": [["Ta", "4c", 0.1911, 0, 0], ["Ta", "4c", 0.3142, 0, 0.3287], ["Zn", "2a", 0, 0, 0.4915], ["Zn", "2b", 0.5, 0, 0.83], ["Zn", "4d", 0, 0.2403, 0.251], ["Al", "4c", 0.2423, 0, 0.6662], ["Al", "4e", 0.5, 0.2434, 0.0742]]}}, "notes_on_the_results": {"notes": ["The crystal lies 16 meV per atom above another structure of this formula, one from our own calculations in space group Cmcm. That structure has a formation energy of −0.339 eV per atom and 14.9 Å³ per atom, and is listed with 12 atoms in its primitive cell. On its own mesh of k-points, that structure's gap is zero in r²SCAN.", "No lower state came from starting with parallel spins.", "Its electrons could fill whole bands, but these overlap the next by at least 0.79 eV."]}, "run_times": {"relaxation_and_ground_state": ["The learned potential PET-MAD, first guess at the structure, which DFT may not use (12 atoms): 9 s on 4 vCPUs (Intel Xeon).", "r²SCAN single point, 5 runs (12 atoms): from 8 s (180 k-points, light settings) to 63 s (180 k-points, spin-polarised, light settings) on 4 vCPUs, summing to 2.8 min.", "r²SCAN relaxation, 2 runs (12 atoms): 36 s (240 k-points, 7 steps) and 41 s (500 k-points, 4 steps) on 4 vCPUs (Intel Xeon 6975P-C).", "r²SCAN single point with band energies, 4 runs (12 atoms, 256 k-points): from 14 s (bands at 20 k-points) to 1.9 min (bands at 686 k-points) on 4 vCPUs (Intel Xeon 6975P-C), summing to 3.1 min.", "r²SCAN single point with density of states (12 atoms, 108 k-points, 864-point k-mesh for the density of states): 31 s on 4 vCPUs (Intel Xeon Platinum 8124M).", "r²SCAN+SOC single point with density of states (12 atoms, 108 k-points, 864-point k-mesh for the density of states): 34 s on 16 vCPUs (AMD EPYC).", "Together these used 40 vCPU-minutes."]}}